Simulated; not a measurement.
{"formula": "KF·2H2O", "space_group": "Pmc2_1", "property": "large polarons", "method": {"name": "r²SCAN+rVV10, by Fröhlich's model and Feynman's solution of it, from the band masses, the Born charges and the vibrations at Γ, with the response to a field in r²SCAN", "program": "dft", "known_error": "In our tests on six simple semiconductors and halides, the electrons' coupling lay within 20% of the value that follows from measurements in five (listed by Devreese, arXiv:cond-mat/0004497) and was half of it in CuCl (whose measured phonon we took from memory), and holes, edges of d or f bands and compounds of Pb, Bi or Po weren't tested."}, "notes": ["Masses are in electron masses, at the polar phonons' energy from each band edge, and α is the Fröhlich coupling. The model leaves out short-range forces, which can trap a carrier whatever its α.", "Here k is in the reciprocal vectors of the cell that is given.", "The remaining notes are on the crystal's structure and ground state.", "The gap in r²SCAN+rVV10 is typically 20 to 30% too narrow, by our tests."], "caution": "Some of these results are doubtful; see the notes after them.", "structure": {"cell": {"a": 4.054, "b": 5.099, "c": 8.654}, "sites": [["K", "2a", 0, 0.1093, 0], ["O", "2a", 0, 0.3009, 0.2903], ["O", "2b", 0.5, 0.2068, 0.6048], ["H", "2b", 0.5, 0.2739, 0.7106], ["H", "2b", 0.5, 0.3621, 0.5386], ["H", "4c", 0.1906, 0.4054, 0.3228], ["F", "2b", 0.5, 0.4028, 0.893]], "relaxed_in": "r²SCAN+rVV10", "starting_structure": "a calculated one from the Materials Project"}, "values": {"electron_frohlich_coupling": 3.82, "electron_polaron_binding_meV": 193, "electron_polaron_mass_m_e": 1.3, "hole_frohlich_coupling": 12.8, "hole_polaron_binding_meV": null, "hole_polaron_mass_m_e": null, "mean_longitudinal_polar_phonon_meV": 48}, "ground_state": {"method": "r²SCAN+rVV10", "program": "dft", "energy_above_hull_meV_per_atom": 0, "magnetic_order": "none"}, "notes_on_the_results": {"notes": ["ε∞ is 1.91 and ε₀ is 4.05, and 1/ε∞ − 1/ε₀, as a mean over directions, is 0.277. The longitudinal polar modes that screen most lie between 23 and 100 meV. One mean stands for them only roughly.", "Electrons, at Γ: the conductivity mass is 0.56, and α uses ⟨√m⟩² = 0.56. Summed over the polar modes, α is 3.82, and with a mean phonon of 48 meV the length √(ħ/2mω) is 11.9 Å. The polaron is bound by 193 meV, and its mass is 1.3.", "Holes, at the zone-boundary point k = (0.5, 0.5, 0): the conductivity mass is 5.9, and α uses ⟨√m⟩² = 6.4. Summed over the polar modes, α is 12.79, and with a mean phonon of 48 meV the length √(ħ/2mω) is 3.5 Å. The polaron is bound by 968 meV, and its mass is 4300. With the band's anisotropy, the coupling is taken to add to the polaron's mass as α = 14.75 would in a round band. By direction and band, the masses run from about 3.1 to 11 or more, so one mass stands for them only roughly. The polaron's binding and mass count as no value, since so strongly coupled a carrier may well trap itself and hop, which a large polaron's model doesn't describe."]}, "run_times": {"this_property": ["r²SCAN+rVV10 finite-difference Γ-point phonons with their ground state (16 atoms, 48 k-points): 47 s on 16 vCPUs (AMD EPYC).", "r²SCAN DFPT permittivity and Born charges with their ground state (16 atoms, 48 k-points, further k-points of its own for the field's response): 10 s on 16 vCPUs (AMD EPYC).", "r²SCAN+rVV10 single point with band energies, 2 runs (16 atoms, 48 k-points, bands at 56 k-points): 7 to 9 s each on 16 vCPUs.", "r²SCAN+rVV10 single point with band energies (16 atoms, 48 k-points, bands at 12 k-points): 8 s on 4 vCPUs (AMD EPYC).", "Together these used 20 vCPU-minutes."]}}